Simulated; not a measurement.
{"formula": "Tl2VF6", "space_group": "Immm", "property": "band gap", "method": {"name": "HSE06, without phonons or spin–orbit coupling, but for the values that name the coupling", "program": "dft", "known_error": "In our tests on 44 magnetic insulators of 3d metals, HSE06 missed the measured gap, mostly an edge of absorption, by 0.7 eV on average, and was usually too wide."}, "notes": ["The least direct gap is taken within one spin.", "HSE06's band edges were sought on its k-mesh, at points where the ground state's bands lie at or near their edges, and where its own levels pointed to a narrower gap. So a place that symmetry doesn't fix is usually taken from those bands, and is only rough.", "Excitations within a partly filled d shell can absorb light far below this gap.", "That is with the moments along c, and is only an estimate, since a magnet's band edges may be other states in the two methods.", "Coordinates of k are in the reciprocal axes of the conventional cell.", "The remaining notes are on the crystal's structure and ground state.", "r²SCAN+U can choose the wrong magnetic order, or give one to a crystal that really has none.", "A U can give moments to a compound with one d electron that really has none, as it does the metal SrVO₃, and VO₂, whose ions really pair.", "With a U, an order of the d orbitals can distort a crystal far more than it really does."], "caution": "The crystal's structure or ground state is in some doubt; see the notes after the results.", "structure": {"cell": {"a": 5.939, "b": 5.96, "c": 8.756}, "sites": [["Tl", "4i", 0, 0, 0.2511], ["V", "2b", 0, 0.5, 0.5], ["F", "4j", 0.5, 0, 0.2139], ["F", "8n", 0.2848, 0.2217, 0]], "relaxed_in": "r²SCAN+U (U = 1 eV on V)", "starting_structure": "a calculated one from the Materials Project"}, "values": {"band_gap_eV": 3.03, "gap_type": "indirect", "valence_top_at": "zone-boundary point k = (0.5, 0.5, 0.5)", "conduction_bottom_at": "Γ", "least_direct_gap_eV": 3.2, "least_direct_gap_at": "near k = (0.53, 0, 0)", "band_gap_with_spin_orbit_eV": 3.02, "sizes_of_the_largest_moments_within_atomic_spheres_μB": {"V": 0.78}}, "ground_state": {"method": "r²SCAN+U", "program": "dft", "energy_above_hull_meV_per_atom": 15, "band_gap_eV": 1.3, "band_gap_with_spin_orbit_eV": 1.29, "magnetic_order": "ferromagnetic", "kind_of_order_is_decided_in_this_method": false}, "notes_on_the_results": {"notes": ["Both edges belong to the majority spin.", "The gap with spin–orbit coupling is HSE06's, less the 0.01 eV that the coupling takes from the gap in r²SCAN+U on this structure.", "The remaining notes are on the crystal's structure and ground state.", "The crystal's structure is within 0.1 Å of space group I4/mmm.", "The crystal's relaxation began in space group Fm-3m with 9 atoms in the primitive cell, and didn't keep that symmetry.", "The crystal lies 15 meV per atom above another structure of this formula, one from OQMD in space group C2/m.", "The magnetic order is undecided, since the lowest states are too close to rank with confidence.", "The gap depends on the order: in r²SCAN+U and on the same k-points, another state, with opposed spins and no net moment, has a gap that is 0.08 eV wider."]}, "run_times": {"this_property": ["HSE06 single point with band energies (9 atoms, 48 k-points, bands at 6 k-points, spin-polarised): 36 s on 16 vCPUs (Intel Xeon)."]}}